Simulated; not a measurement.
{"formula": "Na2UO4", "space_group": "Pbam", "property": "relaxed structure and formation energy", "method": {"name": "r²SCAN", "program": "dft", "known_error": "On compounds of Pa to Cm in our tests, with or without rVV10, it missed over 50 measured formation enthalpies by 0.07 to 0.08 eV per atom and 147 volumes by 2.2% on average."}, "notes": ["A learned potential took the relaxation's first steps, and DFT finished it. No distortion of lower symmetry was looked for, except any that an order of spins or orbitals brings, so the crystal may be unstable against one.", "The values with spin–orbit coupling rest on a further run, with no atom moved. All the others leave it out. With Pa to Cm we haven't tested the coupling's effect on the formation energy against measurement, and it can differ much between functionals and between programs.", "The hull is built from a list of measured and predicted phases of these elements, in the same method. Most of those were relaxed by a learned potential and then loosely by DFT, which in a few left the potential's cell as it was.", "In our tests the cohesive energies of Th to Cm missed by up to 1 eV per atom.", "A label such as O1 counts that element's sites, in the structure's order.", "The formation energy is relative to bcc Na, α-U and O₂ molecules.", "Uranium has no stable isotope, so this crystal is radioactive.", "Where empty 5f levels set the gap, that in r²SCAN can be far narrower than a hybrid functional's, and we haven't tested it against measurement.", "With spin–orbit coupling a gap in r²SCAN is usually too narrow, so it needn't be nearer the real one than the gap without."], "values": {"formation_energy_eV_per_atom": -2.816, "energy_above_hull_meV_per_atom": 0, "cohesive_energy_eV_per_atom": 5.53, "band_gap_eV": 2.13, "gap_is_direct": false, "least_direct_gap_eV": 2.15, "density_g_per_cm3": 5.97, "volume_Å3_per_atom": 13.82, "magnetic_order": "none", "formation_energy_with_spin_orbit_eV_per_atom": -2.847, "band_gap_with_spin_orbit_eV": 1.86, "least_direct_gap_with_spin_orbit_eV": 1.88, "dimensions_of_bonding": 3, "is_polar": false, "nearest_neighbours_Å": {"U–O": 1.92, "Na–O": 2.34}, "neighbours": {"Na": "7 O at 2.34 to 2.68 Å", "U": "6 O (2 at 1.92 and 4 at 2.19 Å, the nearest two 180° apart) [UO₆ octahedron, uneven bonds, angles 73 to 107°]", "O1": "2 U at 2.19 Å and 3 Na (1 at 2.34, 1 at 2.66 and 1 at 2.68 Å)", "O2": "1 U at 1.92 Å and 4 Na (2 at 2.43 and 2 at 2.49 Å)"}, "shortest_distances_of_other_pairs_Å": {"Na–Na": 3.12, "U–U": 3.51, "Na–U": 3.54}, "lowest_mixture_of_other_formulas": [{"formula": "Na2U2O7", "space_group": "C2/m", "share_of_atoms": 0.524, "formation_energy_eV_per_atom": -3.025, "structure_is_from": "the Materials Project"}, {"formula": "Na4UO5", "space_group": "I4/m", "share_of_atoms": 0.476, "formation_energy_eV_per_atom": -2.529, "structure_is_from": "the Materials Project"}], "energy_above_that_mixture_meV_per_atom": -28}, "measured": ["Measured on Na2UO4 (phase not stated): density 5.51 g/cm³.", "Measured on Na2UO4 (orthorhombic, Fmmm): density 5.51 g/cm³.", "Measured: formation enthalpy -1892.4 kJ/mol (α, 298.15 K, solution calorimetry).", "Measured: formation enthalpy -1897.7 kJ/mol (α, 298.15 K, solution calorimetry).", "Measured on Na2UO4 (Pccn): volume 14.49 Å³/atom (diffraction)."], "structure": {"cell": {"a": 5.686, "b": 9.694, "c": 3.51}, "sites": [["Na", "4g", 0.0582, 0.3158, 0], ["U", "2b", 0, 0, 0.5], ["O", "4g", 0.211, 0.0543, 0], ["O", "4h", 0.1459, 0.8216, 0.5]], "relaxed_in": "r²SCAN", "before_relaxation": {"source": "a calculated one from the Materials Project", "space_group": "Pbam", "cell": {"a": 5.66, "b": 9.687, "c": 3.499}, "sites": [["Na", "4g", 0.0575, 0.3151, 0], ["U", "2b", 0, 0, 0.5], ["O", "4g", 0.2118, 0.054, 0], ["O", "4h", 0.1471, 0.8208, 0.5]]}}, "notes_on_the_results": {"notes": ["Through its 7 O, Na shares faces with 2 Na, edges with 3 Na and 4 U, and corners with 6 Na and 2 U. Through its 6 O, U shares edges with 8 Na and 2 U, and corners with 4 Na.", "Another structure of this formula, one from the Materials Project in space group Pbca, lies 18 meV per atom above the crystal.", "The relaxed crystal is itself among the listed phases, one from the Materials Project, and the Materials Project or the COD lists a sample in its space group.", "No moments survive from a start with parallel spins.", "The band gap is indirect, from Γ to the zone-boundary point k = (0.5, 0.5, 0). The least direct gap lies at Γ. Here k is in the reciprocal axes of the conventional cell."]}, "run_times": {"relaxation_and_ground_state": ["r²SCAN single point, 2 runs (14 atoms): 11 s (30 k-points) and 27 s (48 k-points, spin-polarised) on 4 vCPUs (Intel Xeon 6975P-C).", "r²SCAN single point (14 atoms, 192 k-points): 3 s on one H100 GPU.", "r²SCAN relaxation (14 atoms, 48 k-points, 8 steps): 32 s on 4 vCPUs (Intel Xeon 6975P-C).", "r²SCAN single point with band energies, 2 runs (14 atoms, 48 k-points): 12 s (bands at 15 k-points) and 20 s (bands at 91 k-points) on 4 vCPUs (Intel Xeon).", "r²SCAN+SOC single point with band energies (14 atoms, 30 k-points, bands at 13 k-points): 63 s on 4 vCPUs (Intel Xeon 6975P-C).", "r²SCAN+SOC single point with band energies (14 atoms, 30 k-points, with a search for the band edges over many further k-points): 11 s on one H100 GPU.", "Together these used 11 vCPU-minutes and 14 s of an H100."]}}